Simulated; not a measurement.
{"formula": "BaSe2", "space_group": "C2/c", "property": "spin–orbit splittings at the band edges", "method": {"name": "r²SCAN with spin–orbit coupling", "program": "dft", "known_error": "In our tests on 11 semiconductors with no atom heavier than tellurium, r²SCAN's split-off energies were typically 5% under the measured ones (in Carrier and Wei, arXiv:cond-mat/0403409), while its gaps are usually too narrow, and its spin splittings have had only one test against measurement (Sakano et al., arXiv:1205.3005)."}, "notes": ["The bands, and so the gap, were made self-consistent with spin–orbit coupling, with no atom moved.", "The crystal has an inversion, which with time reversal keeps every level twofold, so no band's spins are split.", "Coordinates of k are in the reciprocal axes of the conventional cell."], "caution": "The crystal's structure or ground state is in some doubt; see the notes after the results.", "values": {"r²SCAN_gap_without_the_coupling_eV": 1.04, "r²SCAN_gap_with_the_coupling_eV": 1.0, "valence_top_at": "zone-boundary point k = (0.5, 0.5, −0.5)", "conduction_bottom_at": "zone-boundary point k = (1, 0, 0)", "valence_spin_splitting_meV": 0, "valence_spin_splitting_coefficient_α_eV_Å": 0, "conduction_spin_splitting_meV": 0, "conduction_spin_splitting_coefficient_α_eV_Å": 0}, "structure": {"cell": {"a": 9.774, "b": 4.917, "c": 9.314, "beta": 117.89}, "sites": [["Ba", "4e", 0, 0.128, 0.25], ["Se", "8f", 0.1567, 0.3711, 0.0271]], "relaxed_in": "r²SCAN+rVV10", "starting_structure": "a measured one from the Crystallography Open Database"}, "ground_state": {"method": "r²SCAN+rVV10", "program": "dft", "energy_above_hull_meV_per_atom": 11, "magnetic_order": "none"}, "notes_on_the_results": {"notes": ["Without the coupling, neither edge is a threefold level that lies clear of the other bands, so no split-off energy is given.", "The remaining notes are on the crystal's structure and ground state.", "Only estimates put some other structures of this formula higher, so one may still be lower. They rest partly on a stored DFT result in the DFT code's r²SCAN, shifted by a fit to the scale of the DFT code's r²SCAN+rVV10, and partly on a structure that a learned potential relaxed, and DFT didn't.", "At its size, the gap in r²SCAN+rVV10 is typically 20 to 40% too narrow, by our tests, and can be under half the real one."]}, "run_times": {"this_property": ["r²SCAN single point, 2 runs (6 atoms): 4 s (60 k-points) and 14 s (240 k-points) on 4 vCPUs (AMD EPYC).", "r²SCAN single point with band energies, 4 runs (6 atoms, 60 k-points): from 7 s (bands at 15 k-points) to 13 s (bands at 40 k-points) on 4 vCPUs, summing to 41 s.", "r²SCAN+SOC single point with band energies (6 atoms, 60 k-points, with a search for the band edges): 86 s on 16 vCPUs (AMD EPYC).", "Together these used 27 vCPU-minutes."]}}